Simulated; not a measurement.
{"material": "In₀.₅Ga₀.₅As₀.₀₆₂₅P₀.₉₃₇₅/Zn₀.₆₈₇₅Cd₀.₃₁₂₅S₀.₆₂₅Se₀.₃₇₅ on Ge(110)", "family": "junctions between semiconductors of different families", "design": {"substrate": "Ge", "face": "110", "first": "In0.5Ga0.5As0.0625P0.9375", "second": "Zn0.6875Cd0.3125S0.625Se0.375"}, "junction": "In₀.₅Ga₀.₅As₀.₀₆₂₅P₀.₉₃₇₅/Zn₀.₆₈₇₅Cd₀.₃₁₂₅S₀.₆₂₅Se₀.₃₇₅ on Ge(110)", "substrate": "Ge", "face": "110", "method": "VASP. Each layer is strained to the substrate's lattice and relaxed in r²SCAN+rVV10. Its band edges are HSE06's, plus the shift that spin–orbit coupling gives the valence edge in r²SCAN. A superlattice of the two, relaxed in r²SCAN, lines them up. An alloy's conduction edge is the centre of its lowest unfolded valley. Its valence edge comes from the centre of its cell's three top levels, split again by the standard three-band formula, with its parents' calculated splitting under this strain and the cell's own strength of spin–orbit coupling.", "check_against_measurements": {"summary": "Against 14 measured junctions between families, the barrier for holes missed by 0.38 eV on average and by up to 0.75. Ten have germanium or its tin alloy as one side, six of them from one laboratory, and all ten steps came out too large in size. Only two join a III–V to a II–VI, and both came out about 0.2 eV too small. The other two, with silicon and copper chloride, came out 0.6 eV too small, and silicon-rich layers were left out of these rules after that was seen. Ten were measured on (001), where the offset depends on the interface's make-up, and all were calculated on (110). Barriers for electrons missed by 0.34 on average, their changes were no better than predicting none, and the gaps weren't scored.", "properties": {"barrier for holes": {"bar": "missed, with values 0.38 eV off on average against a bar of 0.34, though its error in a change is 0.17 where predicting no change has 0.49", "least_change_taken_as_resolved": "0.65 eV"}}, "failed": {"barrier for electrons": "an error in a change of 0.34 eV, against a bar of 0.17 and 0.33 for predicting no change"}}, "limits": "The atoms are at rest and the interfaces abrupt. Each layer is taken as coherent and uniform, whether or not it could be grown so. This method's gaps are mostly too small, by up to about 0.3 eV in cubic III–V compounds, 0.5 in cubic II–VI ones and 0.9 in ZnO, so it can close a narrow gap that is really open. Real interfaces between families mix and dope each other, which is left out. Against the centre of the top levels in cells of 256 atoms, in r²SCAN without spin–orbit coupling, an alloy's valence edge was mostly within 0.04 eV, but up to 0.12 too low in alloys of very unlike anions, whose highest, partly localised level lay up to 0.18 above it. The small cell also mixes the valleys, so the conduction edge can lie 0.3 eV above the cell's lowest level, and is then uncertain by about 0.1.", "definition": "A barrier is the step in energy that a carrier meets in passing from the first layer into the second, as the mean of the superlattice's two interfaces. For electrons it is the second layer's conduction edge less the first's, and for holes the first layer's valence edge less the second's.", "barriers_eV": {"HSE06": {"electrons": -0.302, "holes": 0.805}, "HSE06 with spin–orbit coupling": {"electrons": -0.302, "holes": 0.774}}, "alignment_as_calculated": "of type II, with electrons in the second layer and holes in the first, whose edges lie 1.56 eV apart, though its smaller barrier is near enough to zero for the method's error to change the type", "first_layer": {"material": "In0.5Ga0.5As0.0625P0.9375", "cell": "one special quasirandom structure of 32 atoms", "unstrained_a_by_Vegards_law_A": 5.673, "mean_strain_in_plane_percent": -0.41, "strain_along_growth_axis_percent": 0.16, "mean_tensile_stress_in_plane_GPa": -0.6, "mean_bond_lengths_A": {"Ga–As": 2.421, "Ga–P": 2.374, "In–As": 2.595, "In–P": 2.527}, "band_gap_eV": {"HSE06": 1.894, "HSE06 with spin–orbit coupling": 1.863}, "HSE06_valleys_above_conduction_edge_eV": {"Γ": [0.0], "X": [0.39, 0.39, 0.24], "Δ": [0.42, 0.42, 0.26], "L": [0.34, 0.36, 0.29, 0.29]}, "splitting_of_top_two_valence_bands_from_its_parents_under_this_strain_eV": 0.027, "small_cells_own_highest_level_above_the_valence_edge_eV": 0.014, "structure_before_relaxing": {"cell_A": [[7.99, 0.0, 0.0], [0.0, 11.3, 0.0], [0.0, 0.0, 8.042]], "symbols": ["In", "As", "Ga", "P", "Ga", "P", "In", "P", "In", "P", "Ga", "P", "In", "P", "Ga", "P", "Ga", "P", "In", "P", "Ga", "P", "In", "P", "In", "P", "Ga", "P", "Ga", "P", "In", "P"], "positions_A": [[0.0, 0.0, 1.005], [0.0, 1.412, 3.016], [1.998, 2.825, 3.016], [1.998, 4.238, 1.005], [0.0, 0.0, 5.027], [0.0, 1.412, 7.037], [1.998, 2.825, 7.037], [1.998, 4.238, 5.027], [0.0, 5.65, 1.005], [0.0, 7.062, 3.016], [1.998, 8.475, 3.016], [1.998, 9.888, 1.005], [0.0, 5.65, 5.027], [0.0, 7.062, 7.037], [1.998, 8.475, 7.037], [1.998, 9.888, 5.027], [3.995, 0.0, 1.005], [3.995, 1.412, 3.016], [5.993, 2.825, 3.016], [5.993, 4.238, 1.005], [3.995, 0.0, 5.027], [3.995, 1.412, 7.037], [5.993, 2.825, 7.037], [5.993, 4.238, 5.027], [3.995, 5.65, 1.005], [3.995, 7.062, 3.016], [5.993, 8.475, 3.016], [5.993, 9.888, 1.005], [3.995, 5.65, 5.027], [3.995, 7.062, 7.037], [5.993, 8.475, 7.037], [5.993, 9.888, 5.027]]}, "structure_after_relaxing": {"cell_A": [[7.99, 0.0, 0.0], [0.0, 11.3, 0.0], [0.0, 0.0, 8.035]], "symbols": ["In", "As", "Ga", "P", "Ga", "P", "In", "P", "In", "P", "Ga", "P", "In", "P", "Ga", "P", "Ga", "P", "In", "P", "Ga", "P", "In", "P", "In", "P", "Ga", "P", "Ga", "P", "In", "P"], "positions_A": [[0.03, -0.084, 1.0], [0.099, 1.414, 3.12], [2.079, 2.803, 3.046], [2.011, 4.126, 1.105], [0.034, -0.08, 5.024], [-0.003, 1.293, 6.92], [2.037, 2.769, 6.993], [2.116, 4.245, 4.917], [0.046, 5.708, 1.047], [-0.003, 7.292, 3.016], [2.03, 8.531, 3.047], [2.109, 9.768, 1.0], [0.039, 5.712, 4.985], [0.112, 7.177, 7.035], [2.042, 8.511, 6.998], [2.007, 9.873, 5.028], [3.956, -0.068, 1.038], [3.889, 1.292, 3.015], [5.909, 2.817, 3.047], [5.994, 4.248, 0.988], [3.962, -0.055, 4.994], [3.993, 1.179, 7.034], [5.95, 2.772, 6.988], [5.879, 4.37, 5.029], [3.961, 5.717, 1.035], [3.993, 7.175, 3.122], [5.955, 8.542, 3.051], [5.876, 9.873, 1.108], [3.957, 5.719, 4.992], [3.885, 7.062, 6.924], [5.953, 8.519, 6.998], [5.986, 9.98, 4.923]]}}, "second_layer": {"material": "Zn0.6875Cd0.3125S0.625Se0.375", "cell": "one special quasirandom structure of 32 atoms", "unstrained_a_by_Vegards_law_A": 5.626, "mean_strain_in_plane_percent": 0.43, "strain_along_growth_axis_percent": -0.45, "mean_tensile_stress_in_plane_GPa": 0.6, "mean_bond_lengths_A": {"Cd–S": 2.525, "Cd–Se": 2.613, "Zn–S": 2.355, "Zn–Se": 2.452}, "band_gap_eV": {"HSE06": 2.397, "HSE06 with spin–orbit coupling": 2.335}, "HSE06_valleys_above_conduction_edge_eV": {"Γ": [0.0], "L": [1.43, 1.46, 1.52, 1.53], "X": [1.67, 1.67, 1.62], "Δ": [1.8, 1.8, 1.78]}, "splitting_of_top_two_valence_bands_from_its_parents_under_this_strain_eV": 0.028, "small_cells_own_highest_level_above_the_valence_edge_eV": 0.052, "structure_before_relaxing": {"cell_A": [[7.99, 0.0, 0.0], [0.0, 11.3, 0.0], [0.0, 0.0, 7.936]], "symbols": ["Zn", "Se", "Zn", "Se", "Zn", "S", "Cd", "S", "Cd", "S", "Zn", "S", "Cd", "S", "Zn", "S", "Zn", "Se", "Zn", "Se", "Zn", "S", "Zn", "Se", "Cd", "S", "Zn", "Se", "Zn", "S", "Cd", "S"], "positions_A": [[0.0, 0.0, 0.992], [0.0, 1.412, 2.976], [1.998, 2.825, 2.976], [1.998, 4.238, 0.992], [0.0, 0.0, 4.96], [0.0, 1.412, 6.944], [1.998, 2.825, 6.944], [1.998, 4.238, 4.96], [0.0, 5.65, 0.992], [0.0, 7.062, 2.976], [1.998, 8.475, 2.976], [1.998, 9.888, 0.992], [0.0, 5.65, 4.96], [0.0, 7.062, 6.944], [1.998, 8.475, 6.944], [1.998, 9.888, 4.96], [3.995, 0.0, 0.992], [3.995, 1.412, 2.976], [5.993, 2.825, 2.976], [5.993, 4.238, 0.992], [3.995, 0.0, 4.96], [3.995, 1.412, 6.944], [5.993, 2.825, 6.944], [5.993, 4.238, 4.96], [3.995, 5.65, 0.992], [3.995, 7.062, 2.976], [5.993, 8.475, 2.976], [5.993, 9.888, 0.992], [3.995, 5.65, 4.96], [3.995, 7.062, 6.944], [5.993, 8.475, 6.944], [5.993, 9.888, 4.96]]}, "structure_after_relaxing": {"cell_A": [[7.99, 0.0, 0.0], [0.0, 11.3, 0.0], [0.0, 0.0, 7.921]], "symbols": ["Zn", "Se", "Zn", "Se", "Zn", "S", "Cd", "S", "Cd", "S", "Zn", "S", "Cd", "S", "Zn", "S", "Zn", "Se", "Zn", "Se", "Zn", "S", "Zn", "Se", "Cd", "S", "Zn", "Se", "Zn", "S", "Cd", "S"], "positions_A": [[0.078, -0.037, 0.966], [0.037, 1.368, 3.003], [2.021, 2.795, 3.054], [1.994, 4.147, 1.065], [0.013, -0.09, 4.977], [-0.085, 1.238, 6.908], [2.008, 2.683, 6.828], [2.114, 4.252, 4.847], [-0.022, 5.783, 1.038], [0.009, 7.355, 3.009], [2.021, 8.605, 3.0], [2.015, 9.886, 0.976], [0.043, 5.68, 4.912], [0.139, 7.218, 6.907], [2.022, 8.579, 6.91], [2.006, 9.925, 4.971], [3.922, -0.038, 0.957], [3.964, 1.338, 2.987], [5.976, 2.727, 2.993], [5.992, 4.06, 0.955], [3.99, -0.091, 4.974], [4.078, 1.219, 6.91], [5.975, 2.598, 6.901], [5.88, 4.169, 4.978], [4.012, 5.785, 1.026], [3.989, 7.244, 3.103], [5.971, 8.538, 3.065], [5.984, 9.954, 1.089], [3.93, 5.717, 4.913], [3.852, 7.109, 6.798], [5.963, 8.488, 6.857], [5.994, 9.999, 4.857]]}}, "superlattice_before_relaxing": {"cell_A": [[7.99, 0.0, 0.0], [0.0, 11.3, 0.0], [0.0, 0.0, 31.913]], "symbols": ["In", "As", "Ga", "P", "Ga", "P", "In", "P", "In", "P", "Ga", "P", "In", "P", "Ga", "P", "Ga", "P", "In", "P", "Ga", "P", "In", "P", "In", "P", "Ga", "P", "Ga", "P", "In", "P", "In", "As", "Ga", "P", "Ga", "P", "In", "P", "In", "P", "Ga", "P", "In", "P", "Ga", "P", "Ga", "P", "In", "P", "Ga", "P", "In", "P", "In", "P", "Ga", "P", "Ga", "P", "In", "P", "Zn", "Se", "Zn", "Se", "Zn", "S", "Cd", "S", "Cd", "S", "Zn", "S", "Cd", "S", "Zn", "S", "Zn", "Se", "Zn", "Se", "Zn", "S", "Zn", "Se", "Cd", "S", "Zn", "Se", "Zn", "S", "Cd", "S", "Zn", "Se", "Zn", "Se", "Zn", "S", "Cd", "S", "Cd", "S", "Zn", "S", "Cd", "S", "Zn", "S", "Zn", "Se", "Zn", "Se", "Zn", "S", "Zn", "Se", "Cd", "S", "Zn", "Se", "Zn", "S", "Cd", "S"], "positions_A": [[0.03, 11.216, 1.0], [0.099, 1.414, 3.12], [2.079, 2.803, 3.046], [2.011, 4.126, 1.105], [0.034, 11.22, 5.024], [7.987, 1.293, 6.92], [2.037, 2.769, 6.993], [2.116, 4.245, 4.917], [0.046, 5.708, 1.047], [7.988, 7.292, 3.016], [2.03, 8.531, 3.047], [2.109, 9.768, 1.0], [0.039, 5.712, 4.985], [0.112, 7.177, 7.035], [2.042, 8.511, 6.998], [2.007, 9.873, 5.028], [3.956, 11.232, 1.038], [3.889, 1.292, 3.015], [5.909, 2.817, 3.047], [5.994, 4.248, 0.988], [3.962, 11.245, 4.994], [3.993, 1.179, 7.034], [5.95, 2.772, 6.988], [5.879, 4.37, 5.029], [3.961, 5.717, 1.035], [3.993, 7.175, 3.122], [5.955, 8.542, 3.051], [5.876, 9.873, 1.108], [3.957, 5.719, 4.992], [3.885, 7.062, 6.924], [5.953, 8.519, 6.998], [5.986, 9.98, 4.923], [0.03, 11.216, 9.035], [0.099, 1.414, 11.156], [2.079, 2.803, 11.082], [2.011, 4.126, 9.14], [0.034, 11.22, 13.06], [7.987, 1.293, 14.955], [2.037, 2.769, 15.028], [2.116, 4.245, 12.952], [0.046, 5.708, 9.082], [7.988, 7.292, 11.051], [2.03, 8.531, 11.082], [2.109, 9.768, 9.036], [0.039, 5.712, 13.02], [0.112, 7.177, 15.07], [2.042, 8.511, 15.034], [2.007, 9.873, 13.063], [3.956, 11.232, 9.073], [3.889, 1.292, 11.051], [5.909, 2.817, 11.082], [5.994, 4.248, 9.024], [3.962, 11.245, 13.029], [3.993, 1.179, 15.069], [5.95, 2.772, 15.023], [5.879, 4.37, 13.065], [3.961, 5.717, 9.07], [3.993, 7.175, 11.157], [5.955, 8.542, 11.086], [5.876, 9.873, 9.144], [3.957, 5.719, 13.027], [3.885, 7.062, 14.96], [5.953, 8.519, 15.034], [5.986, 9.98, 12.958], [0.078, 11.263, 17.036], [0.037, 1.368, 19.074], [2.021, 2.795, 19.125], [1.994, 4.147, 17.135], [0.013, 11.21, 21.048], [7.906, 1.238, 22.979], [2.008, 2.683, 22.899], [2.114, 4.252, 20.918], [7.968, 5.783, 17.109], [0.009, 7.355, 19.08], [2.021, 8.605, 19.071], [2.015, 9.886, 17.047], [0.043, 5.68, 20.983], [0.139, 7.218, 22.978], [2.022, 8.579, 22.981], [2.006, 9.925, 21.041], [3.922, 11.262, 17.028], [3.964, 1.338, 19.057], [5.976, 2.727, 19.064], [5.992, 4.06, 17.025], [3.99, 11.209, 21.045], [4.078, 1.219, 22.98], [5.975, 2.598, 22.972], [5.88, 4.169, 21.049], [4.012, 5.785, 17.096], [3.989, 7.244, 19.174], [5.971, 8.538, 19.136], [5.984, 9.954, 17.159], [3.93, 5.717, 20.984], [3.852, 7.109, 22.869], [5.963, 8.488, 22.928], [5.994, 9.999, 20.927], [0.078, 11.263, 24.957], [0.037, 1.368, 26.995], [2.021, 2.795, 27.046], [1.994, 4.147, 25.056], [0.013, 11.21, 28.969], [7.906, 1.238, 30.9], [2.008, 2.683, 30.82], [2.114, 4.252, 28.839], [7.968, 5.783, 25.03], [0.009, 7.355, 27.001], [2.021, 8.605, 26.992], [2.015, 9.886, 24.968], [0.043, 5.68, 28.904], [0.139, 7.218, 30.899], [2.022, 8.579, 30.902], [2.006, 9.925, 28.962], [3.922, 11.262, 24.949], [3.964, 1.338, 26.978], [5.976, 2.727, 26.985], [5.992, 4.06, 24.946], [3.99, 11.209, 28.966], [4.078, 1.219, 30.901], [5.975, 2.598, 30.893], [5.88, 4.169, 28.969], [4.012, 5.785, 25.017], [3.989, 7.244, 27.095], [5.971, 8.538, 27.057], [5.984, 9.954, 25.08], [3.93, 5.717, 28.905], [3.852, 7.109, 30.79], [5.963, 8.488, 30.848], [5.994, 9.999, 28.848]]}, "superlattice_after_relaxing": {"cell_A": [[7.99, 0.0, 0.0], [0.0, 11.3, 0.0], [0.0, 0.0, 31.913]], "symbols": ["In", "As", "Ga", "P", "Ga", "P", "In", "P", "In", "P", "Ga", "P", "In", "P", "Ga", "P", "Ga", "P", "In", "P", "Ga", "P", "In", "P", "In", "P", "Ga", "P", "Ga", "P", "In", "P", "In", "As", "Ga", "P", "Ga", "P", "In", "P", "In", "P", "Ga", "P", "In", "P", "Ga", "P", "Ga", "P", "In", "P", "Ga", "P", "In", "P", "In", "P", "Ga", "P", "Ga", "P", "In", "P", "Zn", "Se", "Zn", "Se", "Zn", "S", "Cd", "S", "Cd", "S", "Zn", "S", "Cd", "S", "Zn", "S", "Zn", "Se", "Zn", "Se", "Zn", "S", "Zn", "Se", "Cd", "S", "Zn", "Se", "Zn", "S", "Cd", "S", "Zn", "Se", "Zn", "Se", "Zn", "S", "Cd", "S", "Cd", "S", "Zn", "S", "Cd", "S", "Zn", "S", "Zn", "Se", "Zn", "Se", "Zn", "S", "Zn", "Se", "Cd", "S", "Zn", "Se", "Zn", "S", "Cd", "S"], "positions_A": [[0.034, 11.24, 1.035], [0.109, 1.501, 3.106], [2.092, 2.892, 3.053], [2.018, 4.173, 1.104], [0.042, 11.291, 5.008], [7.994, 1.363, 6.908], [2.039, 2.843, 6.981], [2.124, 4.326, 4.921], [0.02, 5.682, 1.071], [7.992, 7.353, 2.97], [2.04, 8.608, 3.011], [2.125, 9.83, 0.975], [0.047, 5.789, 4.959], [0.117, 7.252, 7.007], [2.044, 8.592, 6.981], [2.016, 9.939, 5.006], [3.977, 11.264, 1.11], [3.904, 1.384, 3.022], [5.925, 2.911, 2.978], [6.001, 4.198, 0.817], [3.973, 11.317, 4.981], [3.998, 1.256, 7.01], [5.958, 2.847, 6.954], [5.887, 4.444, 4.987], [4.0, 5.69, 1.05], [4.011, 7.24, 3.078], [5.97, 8.619, 3.054], [5.885, 9.921, 1.117], [3.966, 5.799, 4.966], [3.891, 7.142, 6.901], [5.961, 8.592, 6.989], [5.996, 10.049, 4.923], [0.029, 11.304, 9.043], [0.102, 1.507, 11.167], [2.085, 2.894, 11.051], [2.012, 4.209, 9.114], [0.03, 11.303, 13.073], [7.997, 1.238, 15.062], [2.01, 2.735, 14.897], [2.111, 4.328, 12.928], [0.043, 5.782, 9.052], [7.982, 7.355, 11.023], [2.028, 8.591, 11.059], [2.108, 9.847, 9.021], [0.035, 5.788, 13.006], [0.106, 7.247, 15.045], [2.011, 8.573, 14.958], [2.003, 9.96, 13.022], [3.959, 11.312, 9.045], [3.893, 1.385, 11.002], [5.912, 2.914, 11.086], [5.995, 4.319, 9.004], [3.957, 11.334, 12.964], [3.984, 1.21, 15.0], [5.974, 2.73, 14.991], [5.88, 4.436, 13.111], [3.967, 5.793, 9.045], [3.995, 7.234, 11.142], [5.954, 8.613, 11.051], [5.878, 9.952, 9.121], [3.954, 5.807, 13.047], [3.879, 7.165, 14.966], [5.97, 8.556, 14.894], [5.983, 10.078, 12.892], [0.091, 11.244, 17.012], [0.034, 1.282, 19.099], [2.022, 2.701, 19.125], [1.996, 4.094, 17.142], [0.007, 11.129, 21.07], [7.9, 1.162, 22.994], [2.002, 2.613, 22.913], [2.102, 4.169, 20.915], [8.006, 5.82, 17.075], [0.01, 7.291, 19.131], [2.018, 8.525, 19.104], [2.011, 9.803, 17.044], [0.024, 5.591, 21.012], [0.132, 7.135, 23.004], [2.018, 8.492, 22.995], [1.999, 9.853, 21.064], [3.903, 11.235, 16.956], [3.958, 1.24, 19.057], [5.968, 2.622, 19.134], [5.991, 4.123, 17.215], [3.98, 11.133, 21.066], [4.067, 1.138, 23.008], [5.967, 2.513, 23.0], [5.862, 4.086, 21.093], [3.976, 5.824, 17.068], [3.979, 7.181, 19.219], [5.966, 8.461, 19.132], [5.979, 9.906, 17.146], [3.913, 5.64, 21.006], [3.849, 7.029, 22.892], [5.959, 8.415, 22.938], [5.985, 9.924, 20.929], [0.071, 11.18, 24.963], [0.033, 1.281, 26.989], [2.02, 2.704, 27.068], [1.99, 4.065, 25.08], [0.009, 11.135, 28.961], [7.897, 1.3, 30.799], [2.035, 2.742, 30.963], [2.105, 4.168, 28.856], [7.966, 5.707, 25.062], [0.008, 7.29, 27.028], [2.016, 8.545, 27.006], [2.007, 9.809, 24.979], [0.031, 5.596, 28.909], [0.138, 7.132, 30.924], [2.056, 8.503, 30.944], [2.006, 9.848, 28.988], [3.916, 11.182, 24.983], [3.962, 1.244, 27.029], [5.971, 2.633, 26.977], [5.989, 3.985, 24.959], [3.998, 11.129, 29.037], [4.094, 1.19, 30.986], [5.965, 2.679, 30.944], [5.863, 4.106, 28.918], [4.007, 5.705, 25.039], [3.98, 7.184, 27.104], [5.968, 8.473, 27.093], [5.978, 9.873, 25.101], [3.918, 5.627, 28.869], [3.867, 6.993, 30.785], [5.948, 8.467, 30.998], [5.996, 9.903, 28.914]]}, "run_times": ["r²SCAN+rVV10 relaxation of a strained layer in VASP, 2 runs (32 atoms): 979 to 1,851 s each on 16 vCPUs (AMD EPYC).", "r²SCAN and HSE06 levels of a strained layer in VASP, 2 runs (32 atoms): 1,380 to 1,719 s each on 16 vCPUs (AMD EPYC, Intel Xeon).", "r²SCAN levels of a strained layer, without and with spin–orbit coupling, in VASP, 2 runs (32 atoms): 332 to 488 s each on 16 vCPUs (AMD EPYC).", "r²SCAN relaxation of the superlattice in VASP (128 atoms): 3,949 s on 60 vCPUs (AMD EPYC)."]}